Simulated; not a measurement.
{"what": "The least recoil energy that knocks Si off a surface, as in sputtering and in the ion step of plasma atomic layer etching", "surface": "bare CoSi₂(111), ending in a Si–Co–Si trilayer", "kick": "It's given to the Si atom, along the outward normal.", "series": "Other records change the material, its ending, the modifier, its coverage, the kicked atoms or the angle.", "method": "Born–Oppenheimer molecular dynamics in plane-wave PAW DFT, with r²SCAN in VASP, a cutoff of 400 eV and no dipole correction. It has a shifted 2×2 mesh, Gaussian smearing of 0.2 eV, whose free energy it follows, and the PAW files Co and Si.", "search": "The kicked atoms are given one common velocity, and the rest start still, at 0 K. Velocity Verlet moves them on VASP's forces, with no thermostat and a time step that keeps each move under about 0.1 Å. As bonds stretch, the electrons are solved again from spin-polarised starts, and a lower state is taken. A trial near the threshold then goes back to about where that state became the lower. The energy that it still gains is added to the outward motion of the kicked atoms and their ligands. A trial ends once the leading atom has turned back, or has come clear, with whatever it carries, by 2.5 Å more than the covalent radii's sum and at least 4 Å, or by 0.8 Å less once it's over the whole slab and pulled by under 0.2 eV/Å. One that does neither in 1.6 ps or 700 steps, or that nears the slab's next image, counts as not leaving. One that is clear counts as leaving if it has energy to spare. That is its kinetic energy along the normal, less the binding that remains and the numerical drift of the total energy, of which a hot molecule, or one with atoms that weren't kicked, is charged only its rise's share. The binding comes from the slab and the fragment calculated apart, each neutral and as it stands. Kicks are tried until one that takes it off and one that doesn't lie within 6%. That assumes that a stronger kick never does less, which can fail where the atom runs into others or can take them with it. Where that seemed likely, a weaker kick was tried too.", "limits": "This is one site and one direction, and counts only the first flight. What leaves is taken to be neutral, and the electrons stay in their lowest state that was found. Their total spin is free to change, which a real flight may be too quick for, and would then cost more. There are no vibrations, which would spread the threshold, and no spin–orbit coupling, which would lower it for a heavy open-shell atom. It isn't the ion energy at which sputtering begins, since an ion passes on only part of its energy, and that has to be turned outwards.", "check_against_measurements": "Three thresholds in r²SCAN were checked against electron-beam damage. A threshold's largest part is the energy to free an atom, which was checked by 24 elements' cohesive energies, without zero-point or spin–orbit terms. In r²SCAN those are a mean of 0.36 eV (6%) off, and the differences between elements 0.51 eV (25%), of which 94% have the right sign. The three thresholds meet the marks that were set beforehand, and those differences miss theirs, of 20%. Neither check has a surface of this sort, so it's unchecked.", "slab": "Co₂₇Si₅₄, over 110 Å². The slab was cut from the bulk crystal, with 3 Si–Co–Si trilayers. The lowest is held at the bulk's places. Its lattice is r²SCAN+rVV10's, from our DFT code. Its free atoms were relaxed in r²SCAN in VASP, to a largest force of 0.03 eV/Å.", "threshold_in_r²SCAN": {"eV": 6.8, "between_eV": [6.599, 6.962], "found": "where the spare energy vanishes, by interpolation", "the_Si_leaves_just_above_it_as": "Si", "ratio_to_the_frozen_removal_energy": 1.1}, "the_kicked_atoms": {"about": "In r²SCAN, before the kick. Bonds are judged by distance, up to 1.25 times the covalent radii's sum, but none is counted between a compound's cations, and only one for an H on a non-metal. Bader's charges scatter by about 0.1 e between like atoms.", "kicked_mass_Da": 28.1, "depth_of_the_Si_under_the_highest_atom_Å": 0.0, "bonds_to_the_rest_Å": {"Si–Si": [2.6, 2.6, 2.6], "Si–Co": [2.26, 2.27, 2.27]}, "Bader_charges_e": {"the_kicked_Si": 0.46, "mean_of_the_atoms_that_hold_it": {"Co": -1.13, "Si": 0.62}}}, "frozen_removal_energy": {"about": "The energy to take the kicked atoms far away with every atom frozen, theirs and the slab's, as single points on the r²SCAN structure. The slab and the free atoms are each neutral, and each the lowest that a few starting spins led to. The other methods start from r²SCAN's electronic states, and only rVV10 has long-range dispersion. Nothing relaxes, so it's more than a desorption energy.", "eV": {"r²SCAN": 6.19, "r²SCAN+rVV10": 6.42, "PBEsol": 6.65, "RPBE": 5.4}, "the_methods": "agree that it costs energy", "spread_eV": 1.25, "spread_%_of_r²SCAN's": 20.2, "moments_in_r²SCAN_μB": {"free Si": 2, "the slab that is left": 0.0}}, "trials_in_r²SCAN": [{"kick_eV": 6.599, "outcome": "Si comes clear, but would fall back", "after_fs": 196, "steps_calculated": 78, "highest_rise_Å": 3.86, "kinetic_energy_along_the_normal_eV": 0.0, "binding_that_remains_eV": 0.17, "spare_eV": -0.19, "gained_by_changes_of_spin_state_eV": 0.09, "drift_of_the_total_energy_%_of_the_kick": 0.4}, {"kick_eV": 6.962, "outcome": "Si leaves", "after_fs": 121, "steps_calculated": 59, "highest_rise_Å": 4.06, "kinetic_energy_along_the_normal_eV": 0.31, "binding_that_remains_eV": 0.12, "spare_eV": 0.16, "gained_by_changes_of_spin_state_eV": 0.06, "drift_of_the_total_energy_%_of_the_kick": 0.4}, {"kick_eV": 8.96, "outcome": "Si leaves", "after_fs": 73, "steps_calculated": 46, "highest_rise_Å": 4.02, "kinetic_energy_along_the_normal_eV": 2.52, "binding_that_remains_eV": 0.1, "spare_eV": 2.4, "gained_by_changes_of_spin_state_eV": 0.08, "drift_of_the_total_energy_%_of_the_kick": 0.2}], "the_slowest_flight_that_left": {"about": "In r²SCAN, after the kick of 6.962 eV. The rise, the kinetic energy and the pull are along the normal, for the centre of mass of the kicked atoms with any ligands that hung on them, less any that have broken away. Their moment is that within the PAW spheres, which hold only part of it.", "columns": ["fs", "rise_Å", "kinetic_energy_eV", "the_cell's_potential_energy_eV", "pull_back_eV_per_Å", "moment_μB"], "rows": [[7.9, 0.54, 6.35, 0.62, 2.06, 0.0], [16.46, 1.07, 5.01, 1.91, 2.77, 0.0], [24.56, 1.52, 3.77, 3.07, 2.8, 0.0], [36.2, 2.05, 2.37, 4.32, 2.47, 0.0], [50.89, 2.58, 1.49, 5.11, 1.42, 0.48], [66.29, 3.02, 0.95, 5.71, 1.01, 0.52], [89.27, 3.53, 0.55, 6.27, 0.6, 0.54], [121.07, 4.06, 0.31, 6.59, 0.3, 0.56]], "hardest_pull_eV_per_Å": 2.83, "at_a_rise_of_Å": 1.34, "as_Si_comes_clear": {"angle_from_the_normal_deg": 1, "kinetic_energy_of_its_sideways_motion_eV": 0.0, "kinetic_energy_of_the_slab_eV": 0.09, "largest_move_of_an_atom_of_the_slab_Å": 0.37}}, "least_energy_of_a_particle_that_could_give_the_kick": {"about": "By the kinematics of one elastic head-on collision, from the r²SCAN threshold. They hold only for one direct hit from behind the atom, as by an electron that has crossed a thin foil, and aren't thresholds for a plasma's ions.", "an_ion_eV": {"He": 15.6, "Ne": 6.98, "Ar": 7.01, "Kr": 9.04, "Xe": 11.7}, "an_electron_keV": 80.6}, "tests_of_the_method": {"The frozen removal energy in r²SCAN on a shifted 3×3 mesh": {"eV": 6.2, "difference_eV": 0.01, "difference_%": 0.2}}, "structure": {"about": "In Å, with atoms counted from 0.", "cell": [[11.259, 0.0, 0.0], [-5.629, 9.75, 0.0], [0.0, 0.0, 21.6]], "symbols": ["Si", "Si", "Si", "Si", "Si", "Si", "Si", "Si", "Si", "Co", "Co", "Co", "Co", "Co", "Co", "Co", "Co", "Co", "Si", "Si", "Si", "Si", "Si", "Si", "Si", "Si", "Si", "Si", "Si", "Si", "Si", "Si", "Si", "Si", "Si", "Si", "Co", "Co", "Co", "Co", "Co", "Co", "Co", "Co", "Co", "Si", "Si", "Si", "Si", "Si", "Si", "Si", "Si", "Si", "Si", "Si", "Si", "Si", "Si", "Si", "Si", "Si", "Si", "Co", "Co", "Co", "Co", "Co", "Co", "Co", "Co", "Co", "Si", "Si", "Si", "Si", "Si", "Si", "Si", "Si", "Si"], "positions": [[3.753, 0.0, 2.0], [1.876, 3.25, 2.0], [0.0, 6.5, 2.0], [7.506, 0.0, 2.0], [5.629, 3.25, 2.0], [3.753, 6.5, 2.0], [0.0, 0.0, 2.0], [-1.876, 3.25, 2.0], [-3.753, 6.5, 2.0], [-3.753, 8.667, 2.766], [0.0, 2.167, 2.766], [-1.876, 5.417, 2.766], [0.0, 8.667, 2.766], [3.753, 2.167, 2.766], [1.876, 5.417, 2.766], [3.753, 8.667, 2.766], [7.506, 2.167, 2.766], [5.629, 5.417, 2.766], [1.876, 1.083, 3.532], [0.0, 4.333, 3.532], [-1.876, 7.584, 3.532], [5.629, 1.083, 3.532], [3.753, 4.333, 3.532], [1.876, 7.584, 3.532], [9.382, 1.083, 3.532], [7.506, 4.333, 3.532], [5.629, 7.584, 3.532], [0.005, 8.663, 5.05], [3.758, 2.164, 5.05], [1.882, 5.414, 5.051], [3.759, 8.663, 5.05], [7.51, 2.164, 5.05], [5.634, 5.413, 5.05], [-3.748, 8.664, 5.05], [0.006, 2.163, 5.05], [-1.871, 5.413, 5.051], [-1.872, 7.581, 5.849], [1.883, 1.081, 5.848], [0.004, 4.328, 5.849], [1.883, 7.583, 5.849], [5.633, 1.082, 5.847], [3.759, 4.33, 5.847], [5.635, 7.578, 5.848], [9.385, 1.081, 5.847], [7.509, 4.33, 5.847], [-1.872, 9.748, 6.627], [1.88, 3.248, 6.627], [0.004, 6.498, 6.627], [1.88, 9.748, 6.627], [5.633, 3.248, 6.627], [3.756, 6.497, 6.627], [-5.626, 9.748, 6.628], [-1.874, 3.248, 6.627], [-3.749, 6.497, 6.627], [1.883, 7.579, 8.149], [5.637, 1.077, 8.147], [3.759, 4.329, 8.148], [5.636, 7.58, 8.148], [9.39, 1.078, 8.147], [7.514, 4.329, 8.147], [-1.87, 7.579, 8.148], [1.882, 1.078, 8.148], [0.007, 4.329, 8.148], [0.008, 6.495, 8.929], [-1.871, 9.746, 8.931], [1.883, 3.242, 8.931], [3.763, 6.497, 8.931], [1.887, 9.745, 8.929], [5.638, 3.245, 8.929], [-3.747, 6.497, 8.93], [-5.622, 9.745, 8.931], [-1.867, 3.242, 8.929], [0.006, 8.663, 9.583], [3.759, 2.163, 9.583], [1.882, 5.413, 9.582], [3.759, 8.663, 9.584], [7.512, 2.163, 9.582], [5.635, 5.413, 9.583], [-3.747, 8.663, 9.584], [0.005, 2.162, 9.584], [-1.871, 5.412, 9.582]], "held_atoms": [0, 1, 2, 3, 4, 5, 6, 7, 8, 9, 10, 11, 12, 13, 14, 15, 16, 17, 18, 19, 20, 21, 22, 23, 24, 25, 26], "kicked_atoms": [72], "direction_of_the_kick": [0, 0, 1], "moves_of_over_0.2_Å_by_the_end_of_the_trial_at_6.962_eV": {"Co 63": [-0.01, 0.3, 0.19], "Co 64": [0.27, -0.15, 0.18], "Co 67": [-0.28, -0.14, 0.2], "Si 72": [0.02, 0.0, 4.06]}}, "run_times": ["r²SCAN relaxation in VASP (81 atoms): 1,209 s on 32 vCPUs (AMD EPYC).", "single point in VASP (r²SCAN), 7 runs (80 to 81 atoms): 310 to 2,331 s each on 32 vCPUs (AMD EPYC, Intel Xeon).", "single points of a free atom or molecule in VASP, in several spin states (r²SCAN) (1 atoms): 33 s on 16 vCPUs (AMD EPYC).", "a leg of a r²SCAN trajectory in VASP, 12 runs (81 atoms): 2,633 to 9,015 s each on 32 vCPUs (AMD EPYC, Intel Xeon).", "single points in VASP (r²SCAN, r²SCAN+rVV10, PBEsol, RPBE), 2 runs (80 to 81 atoms): 393 to 657 s each on 32 vCPUs (AMD EPYC, Intel Xeon).", "single points of a free atom or molecule in VASP, in several spin states (r²SCAN, r²SCAN+rVV10, PBEsol, RPBE) (1 atoms): 51 s on 16 vCPUs (AMD EPYC).", "r²SCAN single point in VASP, with Bader's charges by critic2 (81 atoms): 294 s on 32 vCPUs (AMD EPYC)."]}